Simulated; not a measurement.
{"material": "P-3m1 Mg(OH)₂(0001) on Fm-3m Pd(111)", "what": "A dielectric film's permittivity, and the inverse capacitance of its ideal interface, calculated in r²SCAN+rVV10", "check_against_measurements": "The interface capacitance from this method failed its check against measurements, so it is only an ideal, abrupt interface's and shouldn't be taken for a real device's. On six measured capacitors it did worse than guessing, being about 60 m²/F too low for two of amorphous Al₂O₃, for which sapphire stood in, and from 7 too low to 9 too high for the others. The permittivities were far better than guessing, but also missed the bars that were set beforehand: the static one through a few crystals with soft modes, and the electronic one narrowly.", "cell": {"method": "Both lattices are from r²SCAN+rVV10 in VASP, and the electrode is strained to fit the film. This is the pair's smallest fit, whose faces needn't be those that would grow. The learned potential PET-MAD, with D3's dispersion, relaxed 32 placings and chose the endings and how the two lie. r²SCAN+rVV10 in our DFT code then relaxed the stack to 0.01 eV/Å, within any symmetry that it nearly had, and with the electrode's last 3 Å held where that potential left it. The DFT runs have no spin. It wasn't searched for unstable modes, and nothing tests whether the two would react.", "film": {"bulk_lattice_lengths_A": [3.12, 3.12, 4.574], "atoms": 75, "thickness_between_outer_atoms_A": 22.4, "plane_at_the_interface_before_relaxing": "3 H"}, "electrode": {"bulk_lattice_lengths_A": [3.897, 3.897, 3.897], "atoms": 20, "thickness_between_outer_atoms_A": 9.2, "plane_at_the_interface_before_relaxing": "4 Pd", "strain_in_the_plane": "−2.0% and −2.0%"}, "shortest_distance_across": "2.32 Å, from the electrode's Pd to the film's H"}, "definitions": "The permittivity is along the film's normal. For a film of thickness t, 1/C per area is t/(ε ε₀) plus this one interface's inverse capacitance, and a capacitor's other interface adds its own. t counts from where the film would begin if all its atoms had the density of its middle, and each Å by which that plane is moved into the film adds 11.29/ε m²/F. A negative value only means that the film acts thinner than t. The added oxide thickness is the same quantity in Å of SiO₂. The electrode's imperfect screening is included. A small part of that, the Fermi level's rise within its bands, was worked out from its levels outside the program. Here t counts from 1.68 Å above the electrode's highest atom. Our DFT code's own output counts t from the input's dielectric_boundary, midway between the two sides, and lacks that small part, so it prints another value.", "with_relaxed_ions": {"method": "r²SCAN+rVV10, on 6×6 k-points with 0.15 eV of Gaussian smearing. A charged sheet over the film draws in 3×10¹² electrons per cm², and the values come from a straight line through the potential's change in the film. The ions relax in its field, at 0 K, with the film free along its normal and in shear but clamped in its plane. Constant forces cancel those that the first relaxation left.", "program": "Our DFT code (PAW, 500 eV)", "known_error": "The permittivity was a median of 4% from measurements at room temperature, on 39 crystals, but four of the five measured above 30 came out 18 to 110% too high. The inverse capacitance failed its check, and in trials on about 40 stacks a thicker film, a tighter relaxation or an electrode's finer k-mesh moved it by up to 0.8 m²/F, but for one that then fell into another structure.", "errors_from_the_lines_bend_and_any_leak_alone": {"permittivity": 0.02, "inverse_capacitance_m2_per_F": 0.2}, "static_permittivity": 4.2, "inverse_interface_capacitance_m2_per_F": -3.9, "added_oxide_thickness_A": -1.4}, "with_frozen_ions": {"method": "r²SCAN+rVV10, on 6×6 k-points with 0.15 eV of Gaussian smearing. A charged sheet over the film draws in 3×10¹² electrons per cm², and the values come from a straight line through the potential's change in the film. The ions are frozen.", "program": "Our DFT code (PAW, 500 eV)", "known_error": "The permittivity was 5% too high on average, against 36 measured crystals. This inverse capacitance wasn't compared with measurements. A k-mesh twice as fine moved it by up to 0.3 m²/F on ten electrodes. VASP repeated it within 0.5 on five of the six stacks that had a value in both codes.", "errors_from_the_lines_bend_and_any_leak_alone": {"permittivity": 0.001, "inverse_capacitance_m2_per_F": 0.03}, "electronic_permittivity": 2.56, "inverse_interface_capacitance_m2_per_F": -0.4, "added_oxide_thickness_A": -0.1}, "bulk_crystal": {"method": "The dielectric response of the film's bulk crystal in r²SCAN+rVV10, along the film's normal, at 0 K and in a fixed cell", "program": "our DFT code", "known_error": "Against measurements, the electronic value was 5% too high on average (41 crystals). The static one was a median of 5% off (43), but up to 60% too high where a mode is soft, and over three times too high in rutile.", "pressure_at_this_lattice_GPa": 1.1, "static_permittivity": 4.1, "electronic_permittivity": 2.56}, "structure": {"about": "As relaxed above. The first 75 atoms are the film's.", "cell_in_the_plane_A": [[0.0, 5.404], [-4.68, -2.702]], "symbols": "H O Mg O H H O Mg O H H O Mg O H H O Mg O H H O Mg O H H O Mg O H H O Mg O H H O Mg O H H O Mg O H H O Mg O H H O Mg O H H O Mg O H H O Mg O H H O Mg O H H O Mg O H Pd Pd Pd Pd Pd Pd Pd Pd Pd Pd Pd Pd Pd Pd Pd Pd Pd Pd Pd Pd", "positions_A": "-2.18 1.24 39.60; -2.12 1.23 38.64; -3.67 0.33 37.57; -3.67 2.14 36.57; -3.75 2.29 35.62; -2.30 1.22 34.98; -2.13 1.23 34.04; -3.67 0.33 32.93; -3.68 2.15 31.95; -3.75 2.33 31.01; -2.32 1.22 30.37; -2.13 1.23 29.42; -3.66 0.33 28.31; -3.68 2.15 27.34; -3.75 2.34 26.40; -2.32 1.21 25.75; -2.13 1.23 24.81; -3.66 0.33 23.69; -3.67 2.15 22.72; -3.75 2.35 21.79; -2.35 1.20 21.13; -2.14 1.23 20.20; -3.66 0.33 19.04; -3.68 2.17 18.13; -3.78 2.37 17.19; -3.62 4.00 39.60; -3.66 3.95 38.64; -5.23 3.03 37.66; -5.23 -0.58 36.57; -5.32 -0.72 35.62; -3.57 -1.30 34.98; -3.66 -1.45 34.04; -0.55 0.33 33.05; -0.56 2.11 31.95; -0.67 1.96 31.01; -3.57 -1.28 30.37; -3.66 -1.45 29.42; -0.55 0.33 28.44; -0.56 2.11 27.34; -0.68 1.96 26.40; -3.57 -1.27 25.75; -3.65 -1.45 24.81; -0.54 0.33 23.83; -0.56 2.11 22.72; -0.70 1.95 21.79; -3.56 -1.24 21.13; -3.65 -1.44 20.20; -5.22 -2.37 19.25; -5.25 -0.60 18.13; -0.69 1.90 17.19; -5.19 1.16 39.60; -5.22 1.22 38.64; -2.11 3.03 37.61; -2.09 4.83 36.57; -1.92 4.83 35.62; -5.12 1.07 34.98; -5.21 1.21 34.04; -2.11 3.03 33.00; -2.08 4.83 31.95; -1.89 4.81 31.01; -5.10 1.05 30.37; -5.21 1.21 29.42; -2.10 3.03 28.39; -2.08 4.83 27.34; -1.89 4.81 26.40; -5.09 1.05 25.75; -5.21 1.21 24.81; -2.10 3.03 23.78; -2.08 4.83 22.72; -1.87 4.80 21.79; -5.07 1.03 21.13; -5.20 1.20 20.20; -2.10 3.03 19.16; -2.06 4.83 18.13; -1.83 4.82 17.19; -4.42 -1.03 6.00; -0.52 3.02 8.30; -3.64 3.02 10.58; -4.42 -1.03 12.86; -0.53 0.32 15.15; -4.42 1.67 6.00; -0.52 0.31 8.30; -3.64 0.31 10.58; -4.42 1.66 12.86; -0.52 3.03 15.16; -2.08 0.32 6.00; -2.86 1.66 8.30; -1.30 4.37 10.58; -2.08 0.31 12.86; -2.87 -1.04 15.16; -2.08 3.02 6.00; -2.86 -1.04 8.30; -1.30 1.66 10.58; -2.08 3.02 12.87; -2.86 1.66 15.16"}, "run_times": ["structure search with the learned potential PET-MAD and D3 (95 atoms): 263 s on 16 vCPUs (AMD EPYC).", "r²SCAN+rVV10 relaxation of the stack in our DFT code (95 atoms): 424 s on 16 vCPUs (AMD EPYC).", "r²SCAN+rVV10 gating of the stack with frozen ions in our DFT code (95 atoms): 475 s on 16 vCPUs (AMD EPYC).", "r²SCAN+rVV10 gating of the stack with relaxed ions in our DFT code (95 atoms): 808 s on 32 vCPUs (AMD EPYC).", "r²SCAN+rVV10 dielectric response of the bulk crystal in our DFT code (5 atoms): 28 s on 16 vCPUs (AMD EPYC)."]}